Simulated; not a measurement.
{"material": "amorphous Dy₀.₈Si₀.₂O₁.₆ on InP", "family": "amorphous insulators on silicon, germanium and other cubic channels", "design": {"channel": "InP", "host": "Dy", "guest": "Si", "share": 0.2, "nitrogen": 0}, "what": "one periodic stack of amorphous Dy₀.₈Si₀.₂O₁.₆ and InP(001), with two interfaces", "formula": "Dy44In48O100P40Si11", "method": "A stack is periodic, with two abrupt interfaces on InP(001), and has no native oxide, interlayer, hydrogen or fixed charge. Both of the channel's faces end in In. The insulator has just enough extra anions to take the electrons of the faces' cut bonds. The insulator was melted and quenched between the faces by the learned potential PET-MAD, with every mass set to 25 u, under restraints that keep the channel whole, its back bonds free of anions, the anions apart and the film unpolarised. Then r²SCAN relaxed it for up to about eight steps at one k-point, with the channel's inner planes held, and lined up the two sides by the potentials at their atoms. The insulator's edges are medians over 6 cells of the glass alone, which PET-MAD quenched and r²SCAN relaxed. They are from PBE0 with 1/ε∞ of exact exchange, in one snapshot of PET-MAD's zero-point and 300 K vibrations. The channel's edges are HSE06's at r²SCAN's lattice, with the valence edge raised as spin–orbit coupling raises r²SCAN's. The code is our DFT code, but for the channel's lattice and spin–orbit shift and the glass's ε∞, which are VASP's.", "check_against_measurements": {"summary": "This method failed its check, against internal photoemission from one group on 12 channels and photoemission from seven groups on silicon. Between channels, a change in the insulator's conduction edge over the channel's valence edge was 0.68 eV off (root mean square), where 0.5 was allowed and predicting no change gives 0.70. A change of insulator was 0.69 eV off for electrons, against 0.64, and 0.87 for holes, against 0.92. Without silica, both were about twice as far off as predicting no change. Against internal photoemission, the conduction edges of insulators other than silica lay 0.5 eV too low on silicon, on average, and 0.5 eV too high on germanium. Barriers for holes were 0.7 eV too high on average, and Al₂O₃'s and HfO₂'s on silicon 0.9 to 2.3 eV too high. Nine of the alloy channels weren't compared, SiGe among them. The channel's gap, which the barrier for electrons subtracts, is unchecked, as are the density, the permittivity and the bonds.", "properties": {}}, "known_limit": "Where our DFT code holds a lanthanide's 4f shell in the core, it uses pslibrary's PAW files with an added f projector. That projector was set by agreement with VASP, so a repeat in VASP isn't wholly independent.", "caveats": ["The potential feels no long-range field, and it sets where the ions near the interface end up, and so the interface's dipole. Melting eight pairs again in r²SCAN moved their mean barriers by up to 0.7 eV, and the standard errors leave that out.", "A stack has a gap if r²SCAN gives it over 0.3 eV at its one k-point. The others are averaged in, and the mean is unsound if they are the majority.", "The learned potential treated Dy as Y. DFT has Dy with its 4f shell in the core, so the edges leave out any 4f levels.", "By our own rule, a cell is partly crystallised if its cations' strongest Bragg peak is over half a perfect crystal's. Glassy ones have 0.15 to 0.4 of it, and some lie between.", "The hybrid's gaps of these glasses can miss those of real films by about 2 eV either way. Silica's is 9.9 eV against a measured 8.9 (Afanas'ev and Stesmans, 2000)."], "this_stack": {"electron_barrier_ev": 2.9, "hole_barrier_ev": 1.893, "r2scan_gap_at_one_k_point_ev": 1.812}, "mean_of_all_stacks": {"electron_barrier_ev": 2.626, "hole_barrier_ev": 2.166, "percent_with_a_gap": 100.0}, "partly_crystallised": false, "strongest_bragg_peak_of_the_cations": 0.303, "mean_atom_of_the_channel_faces": {"bonds_to_insulator_anions": 2.312, "bonds_to_insulator_cations": 0.0, "bonds_along_the_face": 0.0, "share_with_under_four_bonds": 0.0}, "largest_force_left_ev_angstrom": 0.057, "quench_ps": 14.1, "structure_from_learned_potential": {"lattice_angstrom": [[11.81, 0.0, 0.0], [0.0, 11.81, 0.0], [0.0, 0.0, 32.935]], "sites_fractional": [["In", 0.9908, 0.9947, 0.4519], ["In", 0.2149, 0.2349, 0.448], ["In", 0.9965, 0.4922, 0.44], ["In", 0.2034, 0.7235, 0.4378], ["In", 0.5138, 0.0123, 0.4538], ["In", 0.7801, 0.2714, 0.4522], ["In", 0.5046, 0.5309, 0.4538], ["In", 0.7395, 0.7382, 0.4525], ["P", 0.1253, 0.3674, 0.3977], ["P", 0.3739, 0.1276, 0.4091], ["P", 0.1148, 0.8806, 0.3986], ["P", 0.3746, 0.6273, 0.4021], ["P", 0.6253, 0.3822, 0.413], ["P", 0.8731, 0.1238, 0.4043], ["P", 0.6295, 0.8793, 0.4075], ["P", 0.8666, 0.6258, 0.4028], ["In", 0.9952, 0.2429, 0.357], ["In", 0.2538, 0.0027, 0.3587], ["In", 0.9939, 0.7469, 0.3568], ["In", 0.2533, 0.499, 0.3576], ["In", 0.4999, 0.2533, 0.3623], ["In", 0.7502, 0.9996, 0.3592], ["In", 0.5026, 0.7546, 0.3597], ["In", 0.7448, 0.4968, 0.3592], ["P", 0.125, 0.125, 0.3138], ["P", 0.375, 0.375, 0.3138], ["P", 0.125, 0.625, 0.3138], ["P", 0.375, 0.875, 0.3138], ["P", 0.625, 0.125, 0.3138], ["P", 0.875, 0.375, 0.3138], ["P", 0.625, 0.625, 0.3138], ["P", 0.875, 0.875, 0.3138], ["In", 0.0, 0.0, 0.2689], ["In", 0.25, 0.25, 0.2689], ["In", 0.0, 0.5, 0.2689], ["In", 0.25, 0.75, 0.2689], ["In", 0.5, 0.0, 0.2689], ["In", 0.75, 0.25, 0.2689], ["In", 0.5, 0.5, 0.2689], ["In", 0.75, 0.75, 0.2689], ["P", 0.125, 0.375, 0.2241], ["P", 0.375, 0.125, 0.2241], ["P", 0.125, 0.875, 0.2241], ["P", 0.375, 0.625, 0.2241], ["P", 0.625, 0.375, 0.2241], ["P", 0.875, 0.125, 0.2241], ["P", 0.625, 0.875, 0.2241], ["P", 0.875, 0.625, 0.2241], ["In", 0.0, 0.25, 0.1793], ["In", 0.25, 0.0, 0.1793], ["In", 0.0, 0.75, 0.1793], ["In", 0.25, 0.5, 0.1793], ["In", 0.5, 0.25, 0.1793], ["In", 0.75, 0.0, 0.1793], ["In", 0.5, 0.75, 0.1793], ["In", 0.75, 0.5, 0.1793], ["P", 0.125, 0.125, 0.1345], ["P", 0.375, 0.375, 0.1345], ["P", 0.125, 0.625, 0.1345], ["P", 0.375, 0.875, 0.1345], ["P", 0.625, 0.125, 0.1345], ["P", 0.875, 0.375, 0.1345], ["P", 0.625, 0.625, 0.1345], ["P", 0.875, 0.875, 0.1345], ["In", 0.0111, 0.9875, 0.0881], ["In", 0.2485, 0.2522, 0.0911], ["In", 0.005, 0.4972, 0.0887], ["In", 0.2539, 0.7502, 0.0872], ["In", 0.4998, 0.9999, 0.0884], ["In", 0.7498, 0.2487, 0.0908], ["In", 0.4991, 0.5053, 0.0881], ["In", 0.7531, 0.7481, 0.0882], ["P", 0.1412, 0.3812, 0.043], ["P", 0.364, 0.1256, 0.0462], ["P", 0.1444, 0.8797, 0.038], ["P", 0.386, 0.6348, 0.0391], ["P", 0.6265, 0.3739, 0.0449], ["P", 0.8828, 0.1243, 0.0489], ["P", 0.6298, 0.8761, 0.0444], ["P", 0.8823, 0.6211, 0.0422], ["In", 0.0145, 0.243, 0.0059], ["In", 0.2631, 0.0383, 0.9833], ["In", 0.0379, 0.7232, 0.0016], ["In", 0.2753, 0.4952, 0.9945], ["In", 0.4789, 0.2649, 0.0049], ["In", 0.7525, 0.0156, 0.0044], ["In", 0.5052, 0.7694, 0.991], ["In", 0.7731, 0.4735, 0.0015], ["Dy", 0.3799, 0.2614, 0.7443], ["Dy", 0.2651, 0.4446, 0.6438], ["Dy", 0.4038, 0.1841, 0.6167], ["O", 0.1456, 0.6941, 0.8875], ["Si", 0.2339, 0.3067, 0.55], ["Si", 0.7732, 0.5511, 0.6363], ["O", 0.2589, 0.0706, 0.6436], ["O", 0.1296, 0.5818, 0.4636], ["O", 0.8369, 0.1786, 0.5019], ["O", 0.9925, 0.301, 0.7779], ["O", 0.6814, 0.0867, 0.7161], ["Dy", 0.6601, 0.8047, 0.707], ["Dy", 0.1544, 0.1952, 0.681], ["O", 0.3637, 0.2715, 0.5542], ["Dy", 0.1866, 0.7416, 0.8245], ["Dy", 0.8733, 0.0652, 0.6995], ["O", 0.8253, 0.601, 0.5922], ["O", 0.0451, 0.1187, 0.7293], ["O", 0.9037, 0.3607, 0.9815], ["O", 0.0407, 0.9976, 0.873], ["Dy", 0.0048, 0.5207, 0.5852], ["O", 0.3146, 0.2853, 0.6787], ["O", 0.8112, 0.9803, 0.944], ["Dy", 0.5933, 0.5946, 0.916], ["O", 0.5087, 0.8213, 0.8416], ["Dy", 0.4114, 0.8727, 0.8948], ["O", 0.9678, 0.7262, 0.6952], ["O", 0.5514, 0.8144, 0.5706], ["O", 0.4251, 0.1551, 0.953], ["O", 0.0874, 0.3571, 0.657], ["O", 0.6759, 0.4578, 0.6385], ["O", 0.7597, 0.2592, 0.7975], ["O", 0.9513, 0.5095, 0.7429], ["Si", 0.5587, 0.1227, 0.6994], ["O", 0.547, 0.0733, 0.8156], ["Dy", 0.706, 0.0626, 0.7829], ["Si", 0.0801, 0.1955, 0.7676], ["Dy", 0.6659, 0.7574, 0.8185], ["O", 0.0953, 0.1153, 0.9738], ["Dy", 0.881, 0.7942, 0.6392], ["O", 0.7276, 0.6955, 0.8836], ["O", 0.8455, 0.2507, 0.6941], ["O", 0.8928, 0.4857, 0.6489], ["Dy", 0.6347, 0.9465, 0.6063], ["O", 0.9217, 0.3662, 0.4733], ["Dy", 0.4461, 0.7502, 0.52], ["Dy", 0.3506, 0.6401, 0.7259], ["Dy", 0.9166, 0.2233, 0.8379], ["O", 0.5177, 0.0855, 0.5722], ["Dy", 0.231, 0.5709, 0.5204], ["O", 0.1875, 0.3323, 0.5031], ["O", 0.9793, 0.5647, 0.9138], ["O", 0.3699, 0.832, 0.7345], ["Si", 0.4419, 0.1551, 0.8263], ["O", 0.8628, 0.9892, 0.7595], ["O", 0.3372, 0.113, 0.7974], ["O", 0.1492, 0.6117, 0.9667], ["O", 0.4147, 0.4448, 0.7481], ["O", 0.3954, 0.3872, 0.9668], ["Dy", 0.8321, 0.3613, 0.7442], ["O", 0.1859, 0.4752, 0.9078], ["Dy", 0.1167, 0.4634, 0.7754], ["Dy", 0.4063, 0.491, 0.8134], ["O", 0.5404, 0.8428, 0.6576], ["Dy", 0.4347, 0.9247, 0.7878], ["O", 0.4362, 0.9428, 0.9754], ["Dy", 0.2331, 0.9417, 0.5024], ["Si", 0.1154, 0.5929, 0.9179], ["O", 0.6627, 0.7052, 0.9688], ["O", 0.3107, 0.7882, 0.6463], ["O", 0.7783, 0.9202, 0.6668], ["O", 0.5316, 0.0798, 0.6529], ["Dy", 0.4618, 0.6954, 0.6199], ["O", 0.8275, 0.7094, 0.5049], ["O", 0.4174, 0.9188, 0.4921], ["O", 0.2087, 0.43, 0.5725], ["Dy", 0.6491, 0.3665, 0.8406], ["O", 0.4546, 0.0673, 0.7264], ["Dy", 0.035, 0.5572, 0.6852], ["O", 0.8074, 0.4549, 0.8553], ["O", 0.0763, 0.1243, 0.8099], ["O", 0.2329, 0.9756, 0.9246], ["O", 0.8587, 0.7762, 0.8213], ["Si", 0.5123, 0.0461, 0.9558], ["Dy", 0.699, 0.6935, 0.5535], ["Dy", 0.216, 0.0699, 0.859], ["O", 0.0694, 0.8273, 0.7855], ["O", 0.8061, 0.0535, 0.8411], ["O", 0.9664, 0.8008, 0.9513], ["O", 0.5629, 0.5861, 0.5755], ["O", 0.9508, 0.3501, 0.5723], ["O", 0.5018, 0.4659, 0.8742], ["Dy", 0.8803, 0.3948, 0.917], ["O", 0.2273, 0.4237, 0.8304], ["Dy", 0.4243, 0.296, 0.9047], ["Dy", 0.5037, 0.4167, 0.5612], ["O", 0.4653, 0.2893, 0.8144], ["Si", 0.8359, 0.0613, 0.5276], ["Dy", 0.0357, 0.9713, 0.9351], ["O", 0.6187, 0.2797, 0.5479], ["Dy", 0.1007, 0.0367, 0.5972], ["O", 0.849, 0.9544, 0.4972], ["O", 0.5936, 0.6696, 0.4836], ["O", 0.9996, 0.1222, 0.6462], ["Dy", 0.9233, 0.294, 0.6357], ["Dy", 0.7876, 0.7937, 0.9367], ["O", 0.1906, 0.2657, 0.7516], ["Dy", 0.9531, 0.8137, 0.5362], ["O", 0.6221, 0.8835, 0.7689], ["O", 0.5603, 0.9893, 0.9143], ["O", 0.0329, 0.3532, 0.8676], ["O", 0.5945, 0.5684, 0.8011], ["O", 0.5954, 0.1229, 0.4916], ["O", 0.1538, 0.2053, 0.5675], ["O", 0.3993, 0.1278, 0.8717], ["O", 0.7415, 0.6677, 0.6606], ["O", 0.9532, 0.0718, 0.5536], ["O", 0.6171, 0.1082, 0.9797], ["Dy", 0.7151, 0.1012, 0.8973], ["Dy", 0.0034, 0.2489, 0.5219], ["O", 0.3057, 0.6323, 0.7925], ["O", 0.0242, 0.8578, 0.6029], ["Dy", 0.9008, 0.6134, 0.8555], ["O", 0.5414, 0.2585, 0.7044], ["O", 0.7215, 0.0697, 0.556], ["O", 0.2907, 0.9004, 0.8401], ["O", 0.074, 0.6583, 0.5496], ["O", 0.3337, 0.6725, 0.569], ["O", 0.5493, 0.6417, 0.7236], ["O", 0.6035, 0.2483, 0.8869], ["O", 0.1284, 0.5895, 0.629], ["O", 0.4554, 0.7224, 0.931], ["O", 0.8489, 0.2249, 0.8982], ["O", 0.786, 0.8389, 0.5819], ["O", 0.7219, 0.479, 0.9418], ["O", 0.2178, 0.9254, 0.5642], ["O", 0.039, 0.6047, 0.8104], ["O", 0.676, 0.4607, 0.7345], ["Dy", 0.9557, 0.9441, 0.8152], ["Dy", 0.3793, 0.9301, 0.6781], ["Dy", 0.1878, 0.7569, 0.5992], ["O", 0.1917, 0.5356, 0.7187], ["Si", 0.64, 0.5804, 0.7539], ["Si", 0.1677, 0.3763, 0.8724], ["O", 0.4434, 0.3684, 0.6215], ["O", 0.2369, 0.2652, 0.8863], ["O", 0.7426, 0.6751, 0.7571], ["O", 0.2731, 0.747, 0.4947], ["Dy", 0.5362, 0.4344, 0.6814], ["O", 0.1206, 0.107, 0.4768], ["Dy", 0.9411, 0.7064, 0.7613], ["O", 0.4113, 0.5085, 0.5061], ["O", 0.4005, 0.5616, 0.6644], ["O", 0.0653, 0.872, 0.4892], ["Si", 0.6042, 0.1463, 0.5403]]}, "structure_after_r2scan": {"lattice_angstrom": [[11.81, 0.0, 0.0], [0.0, 11.81, 0.0], [0.0, 0.0, 32.935]], "sites_fractional": [["In", 0.9886, 0.9956, 0.454], ["In", 0.2106, 0.234, 0.4499], ["In", 0.9949, 0.4912, 0.44], ["In", 0.2052, 0.7212, 0.4387], ["In", 0.5077, 0.008, 0.4554], ["In", 0.7802, 0.2718, 0.4515], ["In", 0.5008, 0.5302, 0.4549], ["In", 0.7356, 0.736, 0.4537], ["P", 0.1248, 0.3667, 0.3982], ["P", 0.3711, 0.1274, 0.4102], ["P", 0.1145, 0.8806, 0.4004], ["P", 0.374, 0.6269, 0.4022], ["P", 0.6232, 0.3823, 0.4134], ["P", 0.8734, 0.1233, 0.4048], ["P", 0.628, 0.8792, 0.4085], ["P", 0.8652, 0.6272, 0.4036], ["In", 0.9952, 0.2424, 0.3573], ["In", 0.2526, 0.0019, 0.3596], ["In", 0.9949, 0.748, 0.3576], ["In", 0.2527, 0.4982, 0.3579], ["In", 0.4986, 0.2517, 0.363], ["In", 0.7494, 0.9988, 0.3598], ["In", 0.503, 0.755, 0.3602], ["In", 0.7446, 0.4968, 0.3598], ["P", 0.125, 0.125, 0.3138], ["P", 0.375, 0.375, 0.3138], ["P", 0.125, 0.625, 0.3138], ["P", 0.375, 0.875, 0.3138], ["P", 0.625, 0.125, 0.3138], ["P", 0.875, 0.375, 0.3138], ["P", 0.625, 0.625, 0.3138], ["P", 0.875, 0.875, 0.3138], ["In", 0.0, 0.0, 0.2689], ["In", 0.25, 0.25, 0.2689], ["In", 0.0, 0.5, 0.2689], ["In", 0.25, 0.75, 0.2689], ["In", 0.5, 0.0, 0.2689], ["In", 0.75, 0.25, 0.2689], ["In", 0.5, 0.5, 0.2689], ["In", 0.75, 0.75, 0.2689], ["P", 0.125, 0.375, 0.2241], ["P", 0.375, 0.125, 0.2241], ["P", 0.125, 0.875, 0.2241], ["P", 0.375, 0.625, 0.2241], ["P", 0.625, 0.375, 0.2241], ["P", 0.875, 0.125, 0.2241], ["P", 0.625, 0.875, 0.2241], ["P", 0.875, 0.625, 0.2241], ["In", 0.0, 0.25, 0.1793], ["In", 0.25, 0.0, 0.1793], ["In", 0.0, 0.75, 0.1793], ["In", 0.25, 0.5, 0.1793], ["In", 0.5, 0.25, 0.1793], ["In", 0.75, 0.0, 0.1793], ["In", 0.5, 0.75, 0.1793], ["In", 0.75, 0.5, 0.1793], ["P", 0.125, 0.125, 0.1345], ["P", 0.375, 0.375, 0.1345], ["P", 0.125, 0.625, 0.1345], ["P", 0.375, 0.875, 0.1345], ["P", 0.625, 0.125, 0.1345], ["P", 0.875, 0.375, 0.1345], ["P", 0.625, 0.625, 0.1345], ["P", 0.875, 0.875, 0.1345], ["In", 0.0086, 0.989, 0.088], ["In", 0.2465, 0.2534, 0.0914], ["In", 0.0018, 0.5, 0.0889], ["In", 0.251, 0.7519, 0.0867], ["In", 0.4993, 0.9994, 0.0883], ["In", 0.746, 0.2524, 0.0912], ["In", 0.4984, 0.5048, 0.0882], ["In", 0.7512, 0.7495, 0.0876], ["P", 0.1356, 0.3814, 0.0437], ["P", 0.3557, 0.1195, 0.0477], ["P", 0.1379, 0.8794, 0.0372], ["P", 0.3814, 0.6321, 0.0395], ["P", 0.6209, 0.3717, 0.0444], ["P", 0.8774, 0.1267, 0.0499], ["P", 0.6258, 0.8747, 0.0426], ["P", 0.8776, 0.6198, 0.0416], ["In", 0.0069, 0.2464, 0.0067], ["In", 0.251, 0.0353, 0.9836], ["In", 0.0283, 0.7243, 0.9997], ["In", 0.2692, 0.4917, 0.9958], ["In", 0.4713, 0.2563, 0.0064], ["In", 0.7414, 0.0266, 0.0052], ["In", 0.4971, 0.7615, 0.9901], ["In", 0.7657, 0.4735, 0.0006], ["Dy", 0.3735, 0.259, 0.7459], ["Dy", 0.258, 0.4452, 0.644], ["Dy", 0.3979, 0.1861, 0.6187], ["O", 0.1459, 0.6878, 0.8889], ["Si", 0.2265, 0.3068, 0.5516], ["Si", 0.765, 0.5536, 0.6387], ["O", 0.2525, 0.0721, 0.6444], ["O", 0.1275, 0.5805, 0.4642], ["O", 0.8293, 0.1803, 0.5025], ["O", 0.9856, 0.2928, 0.7803], ["O", 0.6767, 0.089, 0.7164], ["Dy", 0.652, 0.8053, 0.7075], ["Dy", 0.1488, 0.1958, 0.6813], ["O", 0.3565, 0.2715, 0.5559], ["Dy", 0.1803, 0.7351, 0.8253], ["Dy", 0.8678, 0.0676, 0.7001], ["O", 0.8169, 0.6036, 0.5945], ["O", 0.0414, 0.117, 0.7286], ["O", 0.8939, 0.3563, 0.9794], ["O", 0.0151, 0.0259, 0.8742], ["Dy", 0.9948, 0.5231, 0.5876], ["O", 0.3091, 0.2868, 0.6795], ["O", 0.7991, 0.9956, 0.9448], ["Dy", 0.5944, 0.5932, 0.9132], ["O", 0.4994, 0.8262, 0.8425], ["Dy", 0.4, 0.8685, 0.8951], ["O", 0.9597, 0.7224, 0.697], ["O", 0.5423, 0.8132, 0.5719], ["O", 0.4029, 0.1444, 0.9542], ["O", 0.0806, 0.3587, 0.6581], ["O", 0.6647, 0.464, 0.6414], ["O", 0.7542, 0.2539, 0.8], ["O", 0.9432, 0.5049, 0.7456], ["Si", 0.5523, 0.1229, 0.7007], ["O", 0.5452, 0.0729, 0.8212], ["Dy", 0.6967, 0.0631, 0.7834], ["Si", 0.0757, 0.1916, 0.7675], ["Dy", 0.657, 0.7615, 0.8186], ["O", 0.0841, 0.1155, 0.975], ["Dy", 0.8742, 0.7946, 0.6411], ["O", 0.7219, 0.7127, 0.8854], ["O", 0.8419, 0.2528, 0.696], ["O", 0.8843, 0.4863, 0.6505], ["Dy", 0.6246, 0.9455, 0.6068], ["O", 0.9195, 0.3661, 0.4739], ["Dy", 0.4401, 0.7394, 0.5215], ["Dy", 0.3429, 0.6381, 0.7285], ["Dy", 0.914, 0.204, 0.8387], ["O", 0.5107, 0.0848, 0.5746], ["Dy", 0.221, 0.5695, 0.5222], ["O", 0.1811, 0.334, 0.5048], ["O", 0.9743, 0.5646, 0.9153], ["O", 0.3642, 0.8305, 0.7357], ["Si", 0.436, 0.152, 0.8291], ["O", 0.8601, 0.9998, 0.7617], ["O", 0.3357, 0.1095, 0.7982], ["O", 0.1434, 0.6098, 0.9677], ["O", 0.409, 0.4419, 0.7501], ["O", 0.3848, 0.3781, 0.9693], ["Dy", 0.8222, 0.3583, 0.7475], ["O", 0.175, 0.4655, 0.9102], ["Dy", 0.1072, 0.4604, 0.7783], ["Dy", 0.4056, 0.4854, 0.8154], ["O", 0.5319, 0.8428, 0.6583], ["Dy", 0.4254, 0.9262, 0.7888], ["O", 0.4195, 0.9346, 0.9765], ["Dy", 0.23, 0.9376, 0.5041], ["Si", 0.1109, 0.5877, 0.9192], ["O", 0.6554, 0.6961, 0.9697], ["O", 0.3035, 0.7898, 0.6472], ["O", 0.7728, 0.9187, 0.6698], ["O", 0.5223, 0.0782, 0.6548], ["Dy", 0.4532, 0.6946, 0.6216], ["O", 0.8209, 0.7104, 0.5068], ["O", 0.4135, 0.9086, 0.4923], ["O", 0.203, 0.4299, 0.5745], ["Dy", 0.6527, 0.3483, 0.8503], ["O", 0.4519, 0.0662, 0.729], ["Dy", 0.0281, 0.5545, 0.6875], ["O", 0.786, 0.4803, 0.859], ["O", 0.0782, 0.1145, 0.8082], ["O", 0.2135, 0.9731, 0.9242], ["O", 0.8499, 0.7792, 0.8204], ["Si", 0.4949, 0.0399, 0.9579], ["Dy", 0.6918, 0.6945, 0.555], ["Dy", 0.2061, 0.0675, 0.8597], ["O", 0.0612, 0.8209, 0.7868], ["O", 0.7934, 0.0428, 0.8418], ["O", 0.9491, 0.8059, 0.9511], ["O", 0.5533, 0.5875, 0.5759], ["O", 0.9444, 0.3527, 0.5733], ["O", 0.4998, 0.4579, 0.876], ["Dy", 0.8732, 0.3983, 0.9154], ["O", 0.2173, 0.418, 0.8329], ["Dy", 0.4071, 0.2919, 0.9071], ["Dy", 0.4941, 0.4177, 0.5621], ["O", 0.4596, 0.2861, 0.8179], ["Si", 0.8282, 0.0629, 0.5283], ["Dy", 0.0224, 0.9779, 0.9355], ["O", 0.6086, 0.2794, 0.5502], ["Dy", 0.0935, 0.0373, 0.5978], ["O", 0.8428, 0.9555, 0.4984], ["O", 0.5905, 0.6667, 0.4848], ["O", 0.9929, 0.1238, 0.6469], ["Dy", 0.9185, 0.2946, 0.6371], ["Dy", 0.768, 0.8066, 0.9396], ["O", 0.1845, 0.2652, 0.752], ["Dy", 0.9464, 0.8141, 0.5379], ["O", 0.6136, 0.8861, 0.7695], ["O", 0.5513, 0.9804, 0.9182], ["O", 0.0201, 0.3435, 0.8694], ["O", 0.5767, 0.5843, 0.8011], ["O", 0.5826, 0.122, 0.4937], ["O", 0.1457, 0.2064, 0.5691], ["O", 0.386, 0.1207, 0.8733], ["O", 0.735, 0.671, 0.6627], ["O", 0.9451, 0.0756, 0.5547], ["O", 0.5938, 0.1071, 0.9837], ["Dy", 0.6952, 0.0932, 0.8953], ["Dy", 0.9961, 0.2505, 0.5232], ["O", 0.3, 0.6262, 0.795], ["O", 0.0163, 0.8594, 0.6042], ["Dy", 0.8914, 0.6268, 0.8593], ["O", 0.5326, 0.2584, 0.7052], ["O", 0.7137, 0.0698, 0.5568], ["O", 0.2779, 0.8964, 0.8409], ["O", 0.0654, 0.6583, 0.5512], ["O", 0.3248, 0.6687, 0.5712], ["O", 0.542, 0.6377, 0.7219], ["O", 0.5779, 0.2347, 0.8939], ["O", 0.1204, 0.5903, 0.631], ["O", 0.4527, 0.7178, 0.9293], ["O", 0.8006, 0.2488, 0.8872], ["O", 0.7763, 0.8399, 0.584], ["O", 0.7154, 0.4765, 0.9411], ["O", 0.2121, 0.9239, 0.5659], ["O", 0.0285, 0.6026, 0.8134], ["O", 0.6673, 0.4602, 0.7384], ["Dy", 0.9488, 0.9414, 0.8148], ["Dy", 0.3725, 0.9299, 0.6792], ["Dy", 0.1795, 0.7569, 0.6007], ["O", 0.1811, 0.5372, 0.7231], ["Si", 0.6298, 0.5828, 0.7549], ["Si", 0.1556, 0.3687, 0.8739], ["O", 0.4358, 0.372, 0.6228], ["O", 0.2216, 0.2561, 0.8878], ["O", 0.7329, 0.6775, 0.7574], ["O", 0.2644, 0.7447, 0.4972], ["Dy", 0.5256, 0.4368, 0.6839], ["O", 0.1176, 0.1074, 0.4792], ["Dy", 0.9318, 0.6991, 0.7631], ["O", 0.4046, 0.5158, 0.5073], ["O", 0.3884, 0.562, 0.6665], ["O", 0.0594, 0.8739, 0.4921], ["Si", 0.5954, 0.1458, 0.5421]]}, "definitions": "The barrier for holes is the channel's valence edge less the insulator's, and that for electrons is the insulator's conduction edge less the channel's. By our own rule, the glass's valence edge passes over one filled level for every 20 anions, which in oxides usually puts it 0.2 to 0.7 eV under the highest, and with nitrogen can put it further. Its conduction edge passes over up to as many empty levels that are spread over fewer than ten atoms.", "run_times": ["r²SCAN and HSE06 on the channel's crystal in our DFT code (8 atoms): 28 s on 16 vCPUs (AMD EPYC).", "melt, quench and vibrations of the glass with PET-MAD, 6 runs (104 atoms): 2,718 to 3,386 s each on 4 vCPUs (AMD EPYC).", "r²SCAN relaxation of the glass in our DFT code, 6 runs (104 atoms): 102 to 587 s each on 16 vCPUs (AMD EPYC, Intel Xeon).", "levels of the glass in our DFT code, once with HSE06 and twice with dielectric-dependent PBE0, 6 runs (104 atoms): 257 to 673 s each on 16 vCPUs (AMD EPYC, Intel Xeon).", "melt and quench of the insulator on the channel with PET-MAD, 10 runs (243 atoms): 909 to 1,371 s each on 16 vCPUs (AMD EPYC, Intel Xeon).", "r²SCAN relaxation of the stack in our DFT code, 10 runs (243 atoms): 251 to 944 s each on 16 vCPUs (AMD EPYC, Intel Xeon)."]}